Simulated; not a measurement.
{"formula": "La6Sb3AsP2", "space_group": "C2/m", "property": "relaxed structure and formation energy", "method": {"name": "r²SCAN+rVV10", "program": "dft"}, "notes": ["A learned potential took the relaxation's first steps, and DFT finished it. No distortion of lower symmetry was looked for, except any that an order of spins or orbitals brings, so the crystal may be unstable against one.", "The values with spin–orbit coupling rest on a further run, with no atom moved. All the others leave it out.", "The hull is built from a list of measured and predicted phases of these elements, in the same method. Most of those were relaxed by a learned potential and then loosely by DFT, which in a few left the potential's cell as it was.", "The states at the Fermi level are averaged over about 0.1 eV.", "A label such as La1 counts that element's sites, in the structure's order.", "Our list of phases has no other structure of this formula, so none was compared."], "structure": {"cell": {"a": 19.481, "b": 4.447, "c": 8.949, "beta": 103.77}, "sites": [["La", "4i", 0.164, 0, 0.5954], ["La", "4i", 0.1712, 0, 0.0722], ["La", "4i", 0.495, 0, 0.257], ["Sb", "2a", 0, 0, 0], ["Sb", "4i", 0.3339, 0, 0.6672], ["As", "2c", 0, 0, 0.5], ["P", "4i", 0.3328, 0, 0.166]], "relaxed_in": "r²SCAN+rVV10", "before_relaxation": {"source": "a calculated one from the Alexandria database", "space_group": "C2/m", "cell": {"a": 19.521, "b": 4.45, "c": 8.971, "beta": 103.99}, "sites": [["La", "4i", 0.164, 0, 0.5964], ["La", "4i", 0.1716, 0, 0.0714], ["La", "4i", 0.4945, 0, 0.257], ["Sb", "2a", 0, 0, 0], ["Sb", "4i", 0.3342, 0, 0.6673], ["As", "2c", 0, 0, 0.5], ["P", "4i", 0.3327, 0, 0.1659]]}}, "values": {"formation_energy_eV_per_atom": -1.646, "energy_above_hull_meV_per_atom": 26, "cohesive_energy_eV_per_atom": 5.31, "band_gap_eV": 0.0, "states_at_fermi_level_per_eV_per_atom": 0.07, "unenhanced_sommerfeld_coefficient_mJ_per_K2_per_mol_of_atoms": 0.17, "density_g_per_cm3": 5.89, "volume_Å3_per_atom": 31.37, "magnetic_order": "none", "formation_energy_with_spin_orbit_eV_per_atom": -1.65, "band_gap_with_spin_orbit_eV": 0.0, "states_at_fermi_level_with_spin_orbit_per_eV_per_atom": 0.09, "dimensions_of_bonding": 3, "is_polar": false, "nearest_neighbours_Å": {"La–P": 3.06, "La–As": 3.1, "La–Sb": 3.22}, "neighbours": {"La1": "2 P at 3.07 Å, 1 As at 3.10 Å and 3 Sb (1 at 3.22 and 2 at 3.24 Å)", "La2": "3 P (1 at 3.06 and 2 at 3.07 Å) and 3 Sb at 3.24 Å", "La3": "1 P at 3.07 Å, 2 As at 3.10 Å and 3 Sb (2 at 3.22 and 1 at 3.24 Å)", "Sb1 and Sb2": "6 La at 3.22 to 3.24 Å [octahedron, angles 86 to 94°]", "As": "6 La at 3.10 Å [AsLa₆ octahedron]", "P": "6 La (1 at 3.06 and 5 at 3.07 Å) [PLa₆ octahedron]"}, "lowest_mixture_of_other_formulas": [{"formula": "LaSb", "space_group": "Fm-3m", "share_of_atoms": 0.5, "formation_energy_eV_per_atom": -1.52, "structure_is_from": "the Materials Project"}, {"formula": "LaP", "space_group": "Fm-3m", "share_of_atoms": 0.333, "formation_energy_eV_per_atom": -1.819, "structure_is_from": "the Materials Project"}, {"formula": "LaAs", "space_group": "Fm-3m", "share_of_atoms": 0.167, "formation_energy_eV_per_atom": -1.834, "structure_is_from": "the Materials Project"}], "energy_above_that_mixture_meV_per_atom": 26}, "notes_on_the_results": {"notes": ["Through its 1 As and 2 P, La1 shares edges with 3 La, and corners with 9 La (La–P/As–La 92 to 180°). Through its 3 P, La2 shares edges with 3 La, and corners with 9 La (La–P–La 92 to 180°). Through its 2 As and 1 P, La3 shares edges with 3 La, and corners with 9 La (La–P/As–La 92 to 180°). That count leaves out Sb.", "The formation energy is relative to double hcp La, rhombohedral Sb, grey As and black P (measured enthalpies usually start from red P or else from white P, which lies higher).", "No lower state came from starting with parallel spins.", "It has no gap, as the valence and conduction bands overlap, by at least 0.27 eV.", "With spin–orbit coupling it has no gap, as the valence and conduction bands overlap by at least 0.29 eV. Without it there is none, as they overlap by at least 0.27 eV. The two overlaps come from different k-points, so a change in them needn't all be the coupling's."], "on_the_method": {"known_error": "On compounds with a large volume per atom in our tests, it missed measured formation enthalpies by 0.06 eV per atom and volumes by 1.7% on average. Its competing phases and elements may have used any of our builds. Put on one zero, their energies agreed within 0.13 meV per atom in nine of ten, but about one magnetic run in fifty ended in another state."}}, "run_times": {"relaxation_and_ground_state": ["The learned potential PET-MAD, first guess at the structure, which DFT may not use (12 atoms): 12 s on 4 vCPUs (AMD EPYC).", "r²SCAN+rVV10 single point (12 atoms, 24 k-points, spin-polarised): 21 s on 4 vCPUs (AMD EPYC).", "r²SCAN+rVV10 single point, 4 runs (12 atoms): from 7 s (96 k-points, light settings) to 19 s (270 k-points) on 16 vCPUs (AMD EPYC), summing to 53 s.", "r²SCAN+rVV10 relaxation (12 atoms, 120 k-points, 4 steps): 17 s on 16 vCPUs (AMD EPYC).", "r²SCAN+rVV10 single point with band energies, 2 runs (12 atoms, 135 k-points): 15 s (bands at 28 k-points) and 23 s (bands at 196 k-points) on 16 vCPUs (AMD EPYC).", "r²SCAN+rVV10 single point with density of states (12 atoms, 80 k-points, 640-point k-mesh for the density of states): 33 s on 16 vCPUs (Intel Xeon).", "r²SCAN+rVV10+SOC single point with density of states (12 atoms, 80 k-points, 640-point k-mesh for the density of states): 2.1 min on 16 vCPUs (AMD EPYC).", "r²SCAN+rVV10+SOC single point with band energies (12 atoms, 80 k-points, bands at 11 k-points): 28 s on 16 vCPUs (AMD EPYC).", "Together these used 80 vCPU-minutes."]}}